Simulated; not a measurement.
{"formula": "Cs2CeAcSe4", "space_group": "P2/m", "property": "effective masses", "method": {"name": "r²SCAN+rVV10 without spin–orbit coupling or phonons, as the bare bands' conductivity masses, averaged over each edge's carriers at 300 K", "program": "The DFT code and BoltzTraP2 26.3.1"}, "notes": ["A carrier's mass is the harmonic mean over directions.", "The distance to the next band is the least at one k-point, among the states within 0.1 eV of the edge.", "Spin–orbit coupling on its heavy atoms can change the masses markedly.", "The moments are held in their order, which a real crystal may have lost at 300 K. Another order, even of nearly the same energy, can halve or double a heavy mass.", "Values are capped at 50 mₑ. A heavier mass is only rough, and the interpolation's noise can make it far too light.", "The remaining notes are on the crystal's structure and ground state.", "r²SCAN leaves the 4f electron of trivalent Ce at the Fermi level, which can make an insulator a metal. A partly filled 4f shell has several states in r²SCAN, and a calculation can end in one that is up to 0.1 eV per atom above the lowest.", "r²SCAN+rVV10 can choose the wrong magnetic order, or give one to a crystal that really has none."], "caution": "Some of these results are doubtful; see the notes after them.", "structure": {"cell": {"a": 7.801, "b": 4.504, "c": 8.728, "beta": 107.32}, "sites": [["Cs", "1a", 0, 0, 0], ["Cs", "1e", 0.5, 0.5, 0], ["Ce", "1f", 0, 0.5, 0.5], ["Ac", "1g", 0.5, 0, 0.5], ["Se", "2m", 0.2222, 0, 0.6928], ["Se", "2n", 0.2584, 0.5, 0.3027]], "relaxed_in": "r²SCAN+rVV10", "starting_structure": "a calculated one from the Alexandria database"}, "values": {"electron_mass_mₑ": 24, "electron_masses_by_direction_mₑ": {"along b": 13, "along a": 31, "normal to the ab plane": "over 50"}, "electron_density_of_states_mass_mₑ": 17, "effective_density_of_conduction_states_at_300_K_per_cm3": 1.7e+21, "distance_to_the_next_conduction_band_of_its_spin_eV": 0.0, "hole_mass_mₑ": "over 50", "hole_masses_by_direction_mₑ": {"at 10° from [10−1]": "over 50", "at 17° from [101]": "over 50", "along b": "over 50"}, "hole_density_of_states_mass_mₑ": 25, "effective_density_of_valence_states_at_300_K_per_cm3": 3.1e+21, "distance_to_the_next_valence_band_of_its_spin_eV": 1.48}, "ground_state": {"method": "r²SCAN+rVV10", "program": "dft", "energy_above_hull_meV_per_atom": 6, "magnetic_order": "antiferromagnetic", "kind_of_order_is_decided_in_this_method": false}, "notes_on_the_results": {"notes": ["Electrons: 12.6 mₑ along b, 30.9 along a and 94 normal to the ab plane, with a harmonic mean of 24.5. Their density-of-states mass, with all bands and valleys, is 16.8 mₑ. At the edge's own wavevector, the next band of its spin lies 0.05 eV higher. Among the states within 0.1 eV of the edge, that vertical distance falls to zero.", "Holes: 5000 mₑ at 10° from [10−1], 9400 at 17° from [101] and 10000 along b, with a harmonic mean of 7400. Their density-of-states mass, with all bands and valleys, is 24.6 mₑ. At the edge's own wavevector, the next band of its spin lies 1.48 eV lower. Among the states within 0.1 eV of the edge, that vertical distance is no smaller.", "The gap of these bands, 1.08 eV, is well under HSE06's, 3.04, so their edges may be other states than the real ones, or have other shapes.", "The conduction band may be cerium's 4f, which r²SCAN misplaces.", "The magnetic cell is twice as large as the crystal's primitive cell. That folds the bands, so the next band can be the same one, brought from another wavevector.", "The remaining notes are on the crystal's structure and ground state.", "The magnetic order is undecided, since the lowest states are too close to rank with confidence.", "The gap depends on the order: in r²SCAN+rVV10 and on the same k-points, another state, with a net moment of 1.0 μB per formula unit, has a gap that is 0.08 eV narrower.", "Beside the open 4f shell of trivalent Ce, the gap in r²SCAN+rVV10 usually opens at the 4f levels, and one of this size was typically a third of HSE06's in our tests."], "on_the_method": {"known_error": "We have no test on magnets or on bands as narrow as its electrons' and holes', whose masses depend strongly on the functional, and whose real carriers often hop as small polarons."}}, "run_times": {"this_property": ["r²SCAN+rVV10 single point with band energies, 7 runs (16 atoms, 64 k-points, spin-polarised): from 97 s (bands at 33 k-points) to 9.8 min (bands at 267 k-points) on 16 vCPUs (Intel Xeon), summing to 30 min.", "BoltzTraP2, band interpolation and Boltzmann transport (16 atoms, 14 bands, 500 irreducible k-points): 14 s on 4 vCPUs (AMD EPYC).", "Together these used 8.0 vCPU-hours."]}}